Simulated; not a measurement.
{"series": "SH, at the dangling bond that H111 leaves in a stack of SiO₂ on Si(001) (model 3), and in stacks of the same bonding, by the channel's share of Ge", "what_changes": "the channel's share of Ge", "about": "These values are gathered from the members' own records, and the series may have further members that aren't given here. A pair of members is compared in the methods that have both. The methods disagree on it if two put it in opposite orders, each by more than any stated margin, and it's otherwise too close to tell if one is within that margin. Signs are counted likewise. A percentage is null where the mean size is within the margin. Agreement between methods doesn't show that they're right.", "quantities": [{"quantity": "the binding energy against the free atoms or radicals, in eV, with the Fermi level at mid-gap in the material that each member names", "methods_and_checks": [{"for": ["25%: a dangling bond on Si, backed by two Si and one O, with Si₀.₇₅Ge₀.₂₅"], "about": "Plane-wave PAW DFT, with waves that fade out about a cutoff of 510 eV and end at 561, the one k-point (¼, ¼, ¼) and 0.01 eV of Gaussian smearing. The meta-GGA r²SCAN and the screened hybrid HSE06 each relaxed all the atoms, at a fixed lattice. The learned potential PET-MAD proposed the forms. Each defect is in its lowest held charge, and a group such as OH is whole unless a note says otherwise. A layer's band edges are calculated apart, in the same functional on a k-mesh, and lined up by the potential at its inner atoms. They are the bulk material's, and lack a thin layer's confinement, though a monolayer's are those of the lone sheet. A crystal's have r²SCAN's shift from spin–orbit coupling, which nothing else has, and a glass's lie in the tails of its bands. Against 10 measured activation energies of H₂'s reaction with dangling bonds and of the H's loss, with zero-point terms, HSE06 was 0.35 eV off on average (16% of their size). That missed our marks, but beat predicting no change between like cases. The others' mean misses were: HISS 0.36 eV (17%), r²SCAN 0.39 eV (18%). At the Si and Ge of a channel, its barriers counted from H₂ in the gas were on average 0.33 eV too low (21%), and its energies to free an H atom 0.48 eV too high (18%). Some of the measured barriers count from H₂ dissolved in the oxide, which could move that first error by 0.1 eV (6%) either way. Those are all in Si, SiGe, SiC or SiO₂, and no other material's, passivant's or step's energy was checked. r²SCAN's anharmonic X–H stretches were on average 2.6% from 12 measured ones, some of them on free surfaces. That failed our check, as it did no better between like cases than predicting no change. Against 10 measured levels of dangling bonds at Si and SiC under SiO₂, HSE06 was 0.58 eV off on average (28% of the gap). That failed our check, as it did no better between like cases than predicting no change. On Si its +1/0 levels were on average 0.31 eV too low (28%), and its 0/−1 levels 0.13 eV too high (12%). On SiC those of a C adatom over a second-layer C, which may not be the measured centre, were 2.01 eV too high (62%). Against 46 measured levels of main-group defects in bulk crystals, placed in the middle of such stacks' channels, HSE06 gave a value for 43, and was 0.13 eV off on average (7% of the gap). That missed our marks, but beat predicting no change between like cases. Against 24 measured levels of transition metals placed likewise, HSE06 was 0.18 eV off on average (13% of the gap). That passed our check. Against 9 measured levels in insulators, which are less surely assigned, HSE06 gave a value for 7, and was 0.54 eV off on average (8% of the insulator's calculated gap), mostly too low. That missed our marks, but beat predicting no change between like cases. Against 36 measured valence offsets at insulators, HSE06 was 0.73 eV off on average (36% of their size), mostly too low. That missed our marks, but beat predicting no change between like cases. HSE06's isotropic hyperfine couplings were a median of 22% from 9 measured ones. That missed our marks, but beat predicting no change between like cases. On SiO₂ on strained Si₀.₇₅Ge₀.₂₅(001): The disorder of so small a cell leaves a built-in field of about 0.5 V/nm in the film, in HSE06, which shifts its levels with depth. The alloy's order has two planes of pure Si and two of half Ge in turn, which a trend with depth will follow. The three planes beside interface 2 have no Ge."}, {"for": ["50%: a dangling bond on Si, backed by one Ge, one O and one Si, with Si₀.₅Ge₀.₅"], "about": "Plane-wave PAW DFT, with waves that fade out about a cutoff of 510 eV and end at 561, the one k-point (¼, ¼, ¼) and 0.01 eV of Gaussian smearing. The meta-GGA r²SCAN and the screened hybrid HSE06 each relaxed all the atoms, at a fixed lattice. The learned potential PET-MAD proposed the forms. Each defect is in its lowest held charge, and a group such as OH is whole unless a note says otherwise. A layer's band edges are calculated apart, in the same functional on a k-mesh, and lined up by the potential at its inner atoms. They are the bulk material's, and lack a thin layer's confinement, though a monolayer's are those of the lone sheet. A crystal's have r²SCAN's shift from spin–orbit coupling, which nothing else has, and a glass's lie in the tails of its bands. Against 10 measured activation energies of H₂'s reaction with dangling bonds and of the H's loss, with zero-point terms, HSE06 was 0.35 eV off on average (16% of their size). That missed our marks, but beat predicting no change between like cases. The others' mean misses were: HISS 0.36 eV (17%), r²SCAN 0.39 eV (18%). At the Si and Ge of a channel, its barriers counted from H₂ in the gas were on average 0.33 eV too low (21%), and its energies to free an H atom 0.48 eV too high (18%). Some of the measured barriers count from H₂ dissolved in the oxide, which could move that first error by 0.1 eV (6%) either way. Those are all in Si, SiGe, SiC or SiO₂, and no other material's, passivant's or step's energy was checked. r²SCAN's anharmonic X–H stretches were on average 2.6% from 12 measured ones, some of them on free surfaces. That failed our check, as it did no better between like cases than predicting no change. Against 10 measured levels of dangling bonds at Si and SiC under SiO₂, HSE06 was 0.58 eV off on average (28% of the gap). That failed our check, as it did no better between like cases than predicting no change. On Si its +1/0 levels were on average 0.31 eV too low (28%), and its 0/−1 levels 0.13 eV too high (12%). On SiC those of a C adatom over a second-layer C, which may not be the measured centre, were 2.01 eV too high (62%). Against 46 measured levels of main-group defects in bulk crystals, placed in the middle of such stacks' channels, HSE06 gave a value for 43, and was 0.13 eV off on average (7% of the gap). That missed our marks, but beat predicting no change between like cases. Against 24 measured levels of transition metals placed likewise, HSE06 was 0.18 eV off on average (13% of the gap). That passed our check. Against 9 measured levels in insulators, which are less surely assigned, HSE06 gave a value for 7, and was 0.54 eV off on average (8% of the insulator's calculated gap), mostly too low. That missed our marks, but beat predicting no change between like cases. Against 36 measured valence offsets at insulators, HSE06 was 0.73 eV off on average (36% of their size), mostly too low. That missed our marks, but beat predicting no change between like cases. HSE06's isotropic hyperfine couplings were a median of 22% from 9 measured ones. That missed our marks, but beat predicting no change between like cases. For SiO₂ on strained Si₀.₅Ge₀.₅(001), the HSE06 barrier for electrons from Si₀.₅Ge₀.₅ into amorphous SiO₂, as a mean over its interfaces, is 0.70 eV (23%) under one laboratory's measurement. On SiO₂ on strained Si₀.₅Ge₀.₅(001): The disorder of so small a cell leaves a built-in field of about 0.5 V/nm in the film, in HSE06, which shifts its levels with depth."}], "members": [{"member": "25%: a dangling bond on Si, backed by two Si and one O, with Si₀.₇₅Ge₀.₂₅", "note": "The stack was built round an H atom at this site, so a larger passivant may have less room than one that was there as the insulator grew.", "HSE06": 1.4, "HISS": 1.4, "r²SCAN": 1.57}, {"member": "50%: a dangling bond on Si, backed by one Ge, one O and one Si, with Si₀.₅Ge₀.₅", "note": "The stack was built round an H atom at this site, so a larger passivant may have less room than one that was there as the insulator grew.", "HSE06": 1.35, "HISS": 1.35, "r²SCAN": 1.53}], "agreement": {"margin": 0.05, "all methods": {"on_each_member's_sign": {"agree": 2, "disagree": 0}, "on_each_pair's_order": {"agree": 0, "disagree": 0, "too_close_to_tell": 1}}, "HISS against HSE06": {"on_each_member's_sign": {"agree": 2, "disagree": 0}, "on_each_pair's_order": {"agree": 0, "disagree": 0, "too_close_to_tell": 1}, "mean_difference": 0.0, "mean_absolute_difference_as_percent_of_the_mean_size": 0.0, "mean_absolute_difference_in_changes_between_members_as_percent_of_their_mean_size": null}, "r²SCAN against HSE06": {"on_each_member's_sign": {"agree": 2, "disagree": 0}, "on_each_pair's_order": {"agree": 0, "disagree": 0, "too_close_to_tell": 1}, "mean_difference": 0.175, "mean_absolute_difference_as_percent_of_the_mean_size": 12.7, "mean_absolute_difference_in_changes_between_members_as_percent_of_their_mean_size": null}}}, {"quantity": "the energy that passivation takes up, in eV, with atoms exchanged with their elements and the Fermi level at mid-gap in the material that each member names", "methods_and_checks": [{"for": ["25%: a dangling bond on Si, backed by two Si and one O, with Si₀.₇₅Ge₀.₂₅"], "about": "Plane-wave PAW DFT, with waves that fade out about a cutoff of 510 eV and end at 561, the one k-point (¼, ¼, ¼) and 0.01 eV of Gaussian smearing. The meta-GGA r²SCAN and the screened hybrid HSE06 each relaxed all the atoms, at a fixed lattice. The learned potential PET-MAD proposed the forms. Each defect is in its lowest held charge, and a group such as OH is whole unless a note says otherwise. A layer's band edges are calculated apart, in the same functional on a k-mesh, and lined up by the potential at its inner atoms. They are the bulk material's, and lack a thin layer's confinement, though a monolayer's are those of the lone sheet. A crystal's have r²SCAN's shift from spin–orbit coupling, which nothing else has, and a glass's lie in the tails of its bands. Against 10 measured activation energies of H₂'s reaction with dangling bonds and of the H's loss, with zero-point terms, HSE06 was 0.35 eV off on average (16% of their size). That missed our marks, but beat predicting no change between like cases. The others' mean misses were: HISS 0.36 eV (17%), r²SCAN 0.39 eV (18%). At the Si and Ge of a channel, its barriers counted from H₂ in the gas were on average 0.33 eV too low (21%), and its energies to free an H atom 0.48 eV too high (18%). Some of the measured barriers count from H₂ dissolved in the oxide, which could move that first error by 0.1 eV (6%) either way. Those are all in Si, SiGe, SiC or SiO₂, and no other material's, passivant's or step's energy was checked. r²SCAN's anharmonic X–H stretches were on average 2.6% from 12 measured ones, some of them on free surfaces. That failed our check, as it did no better between like cases than predicting no change. Against 10 measured levels of dangling bonds at Si and SiC under SiO₂, HSE06 was 0.58 eV off on average (28% of the gap). That failed our check, as it did no better between like cases than predicting no change. On Si its +1/0 levels were on average 0.31 eV too low (28%), and its 0/−1 levels 0.13 eV too high (12%). On SiC those of a C adatom over a second-layer C, which may not be the measured centre, were 2.01 eV too high (62%). Against 46 measured levels of main-group defects in bulk crystals, placed in the middle of such stacks' channels, HSE06 gave a value for 43, and was 0.13 eV off on average (7% of the gap). That missed our marks, but beat predicting no change between like cases. Against 24 measured levels of transition metals placed likewise, HSE06 was 0.18 eV off on average (13% of the gap). That passed our check. Against 9 measured levels in insulators, which are less surely assigned, HSE06 gave a value for 7, and was 0.54 eV off on average (8% of the insulator's calculated gap), mostly too low. That missed our marks, but beat predicting no change between like cases. Against 36 measured valence offsets at insulators, HSE06 was 0.73 eV off on average (36% of their size), mostly too low. That missed our marks, but beat predicting no change between like cases. HSE06's isotropic hyperfine couplings were a median of 22% from 9 measured ones. That missed our marks, but beat predicting no change between like cases. On SiO₂ on strained Si₀.₇₅Ge₀.₂₅(001): The disorder of so small a cell leaves a built-in field of about 0.5 V/nm in the film, in HSE06, which shifts its levels with depth. The alloy's order has two planes of pure Si and two of half Ge in turn, which a trend with depth will follow. The three planes beside interface 2 have no Ge."}, {"for": ["50%: a dangling bond on Si, backed by one Ge, one O and one Si, with Si₀.₅Ge₀.₅"], "about": "Plane-wave PAW DFT, with waves that fade out about a cutoff of 510 eV and end at 561, the one k-point (¼, ¼, ¼) and 0.01 eV of Gaussian smearing. The meta-GGA r²SCAN and the screened hybrid HSE06 each relaxed all the atoms, at a fixed lattice. The learned potential PET-MAD proposed the forms. Each defect is in its lowest held charge, and a group such as OH is whole unless a note says otherwise. A layer's band edges are calculated apart, in the same functional on a k-mesh, and lined up by the potential at its inner atoms. They are the bulk material's, and lack a thin layer's confinement, though a monolayer's are those of the lone sheet. A crystal's have r²SCAN's shift from spin–orbit coupling, which nothing else has, and a glass's lie in the tails of its bands. Against 10 measured activation energies of H₂'s reaction with dangling bonds and of the H's loss, with zero-point terms, HSE06 was 0.35 eV off on average (16% of their size). That missed our marks, but beat predicting no change between like cases. The others' mean misses were: HISS 0.36 eV (17%), r²SCAN 0.39 eV (18%). At the Si and Ge of a channel, its barriers counted from H₂ in the gas were on average 0.33 eV too low (21%), and its energies to free an H atom 0.48 eV too high (18%). Some of the measured barriers count from H₂ dissolved in the oxide, which could move that first error by 0.1 eV (6%) either way. Those are all in Si, SiGe, SiC or SiO₂, and no other material's, passivant's or step's energy was checked. r²SCAN's anharmonic X–H stretches were on average 2.6% from 12 measured ones, some of them on free surfaces. That failed our check, as it did no better between like cases than predicting no change. Against 10 measured levels of dangling bonds at Si and SiC under SiO₂, HSE06 was 0.58 eV off on average (28% of the gap). That failed our check, as it did no better between like cases than predicting no change. On Si its +1/0 levels were on average 0.31 eV too low (28%), and its 0/−1 levels 0.13 eV too high (12%). On SiC those of a C adatom over a second-layer C, which may not be the measured centre, were 2.01 eV too high (62%). Against 46 measured levels of main-group defects in bulk crystals, placed in the middle of such stacks' channels, HSE06 gave a value for 43, and was 0.13 eV off on average (7% of the gap). That missed our marks, but beat predicting no change between like cases. Against 24 measured levels of transition metals placed likewise, HSE06 was 0.18 eV off on average (13% of the gap). That passed our check. Against 9 measured levels in insulators, which are less surely assigned, HSE06 gave a value for 7, and was 0.54 eV off on average (8% of the insulator's calculated gap), mostly too low. That missed our marks, but beat predicting no change between like cases. Against 36 measured valence offsets at insulators, HSE06 was 0.73 eV off on average (36% of their size), mostly too low. That missed our marks, but beat predicting no change between like cases. HSE06's isotropic hyperfine couplings were a median of 22% from 9 measured ones. That missed our marks, but beat predicting no change between like cases. For SiO₂ on strained Si₀.₅Ge₀.₅(001), the HSE06 barrier for electrons from Si₀.₅Ge₀.₅ into amorphous SiO₂, as a mean over its interfaces, is 0.70 eV (23%) under one laboratory's measurement. On SiO₂ on strained Si₀.₅Ge₀.₅(001): The disorder of so small a cell leaves a built-in field of about 0.5 V/nm in the film, in HSE06, which shifts its levels with depth."}], "members": [{"member": "25%: a dangling bond on Si, backed by two Si and one O, with Si₀.₇₅Ge₀.₂₅", "note": "The stack was built round an H atom at this site, so a larger passivant may have less room than one that was there as the insulator grew.", "HSE06": -0.05, "HISS": -0.16, "r²SCAN": -0.13}, {"member": "50%: a dangling bond on Si, backed by one Ge, one O and one Si, with Si₀.₅Ge₀.₅", "note": "The stack was built round an H atom at this site, so a larger passivant may have less room than one that was there as the insulator grew.", "HSE06": 0.0, "HISS": -0.11, "r²SCAN": -0.09}], "agreement": {"margin": 0.05, "all methods": {"on_each_member's_sign": {"agree": 0, "disagree": 0, "too_close_to_tell": 2}, "on_each_pair's_order": {"agree": 0, "disagree": 0, "too_close_to_tell": 1}}, "HISS against HSE06": {"on_each_member's_sign": {"agree": 0, "disagree": 0, "too_close_to_tell": 2}, "on_each_pair's_order": {"agree": 0, "disagree": 0, "too_close_to_tell": 1}, "mean_difference": -0.11, "mean_absolute_difference_as_percent_of_the_mean_size": null, "mean_absolute_difference_in_changes_between_members_as_percent_of_their_mean_size": null}, "r²SCAN against HSE06": {"on_each_member's_sign": {"agree": 0, "disagree": 0, "too_close_to_tell": 2}, "on_each_pair's_order": {"agree": 0, "disagree": 0, "too_close_to_tell": 1}, "mean_difference": -0.085, "mean_absolute_difference_as_percent_of_the_mean_size": null, "mean_absolute_difference_in_changes_between_members_as_percent_of_their_mean_size": null}}}]}